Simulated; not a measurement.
{"formula": "CsNbMoO6", "space_group": "P3", "property": "effective masses", "method": {"name": "r²SCAN without spin–orbit coupling or phonons, as the bare bands' conductivity masses, averaged over each edge's carriers at 300 K", "program": "The DFT code and BoltzTraP2 26.3.1"}, "notes": ["A carrier's mass is the harmonic mean over directions.", "The distance to the next band is the least at one k-point, among the states within 0.1 eV of the edge.", "Values are capped at 50 mₑ. A heavier mass is only rough, and the interpolation's noise can make it far too light.", "Coordinates of k are in the reciprocal axes of the conventional cell.", "The remaining notes are on the crystal's structure and ground state.", "In a wide-gap oxide of Ti, V, Nb, Ta, Mo or W, the gap in r²SCAN is typically 0 to 15% below the measured edge of absorption, by our tests."], "caution": "Some of these results are doubtful; see the notes after them.", "values": {"electron_mass_mₑ": 7.8, "electron_masses_by_direction_mₑ": {"in the ab plane": 5.3, "along c": "over 50"}, "electron_density_of_states_mass_mₑ": 14, "effective_density_of_conduction_states_at_300_K_per_cm3": 1.3e+21, "conduction_bottom_at": "near k = (0.33, 0.33, 0.14)", "distance_to_the_next_conduction_band_eV": 0.12, "hole_mass_mₑ": 4.1, "hole_masses_by_direction_mₑ": {"in the ab plane": 4.0, "along c": 4.1}, "hole_density_of_states_mass_mₑ": 3.8, "effective_density_of_valence_states_at_300_K_per_cm3": 1.8e+20, "valence_top_at": "Γ", "distance_to_the_next_valence_band_eV": 0.2}, "structure": {"cell": {"a": 5.306, "c": 6.622}, "sites": [["Cs", "1a", 0, 0, 0], ["Nb", "1b", "1/3", "2/3", 0.4523], ["Mo", "1c", "2/3", "1/3", 0.5344], ["O", "3d", 0.4083, 0.0041, 0.6645], ["O", "3d", 0.414, 0.3986, 0.3273]], "relaxed_in": "r²SCAN", "starting_structure": "a calculated one from the Alexandria database"}, "ground_state": {"method": "r²SCAN", "program": "dft", "energy_above_hull_meV_per_atom": 74, "magnetic_order": "none"}, "notes_on_the_results": {"notes": ["Electrons, whose edge lies at a point near k = (0.33, 0.33, 0.14): 5.35 mₑ in the ab plane and 95 along c, with a harmonic mean of 7.80. Their density-of-states mass, with all bands and valleys, is 13.5 mₑ. At the edge's own wavevector, the next band lies 0.19 eV higher. Among the states within 0.1 eV of the edge, that vertical distance falls to about 0.12 eV.", "The remaining notes are on the crystal's structure and ground state.", "The crystal lies 74 meV per atom above another structure of this formula, one from our own calculations in space group Cc."], "on_the_method": {"known_error": "We have no test on bands as narrow as its electrons' and holes', whose masses depend strongly on the functional, and whose real carriers often hop as small polarons."}}, "run_times": {"this_property": ["r²SCAN single point with band energies, 2 runs (9 atoms, 72 k-points): 4 s (bands at 1 k-point) and 10 s (bands at 68 k-points) on 4 vCPUs.", "r²SCAN single point with band energies, 3 runs (9 atoms, 72 k-points): from 10 s (bands at 307 k-points) to 22 s (bands at 320 k-points) on 16 vCPUs (Intel Xeon), summing to 51 s.", "BoltzTraP2, band interpolation and Boltzmann transport (9 atoms, 6 bands, 335 irreducible k-points): 5 s on 4 vCPUs (AMD EPYC).", "Together these used 15 vCPU-minutes."]}}